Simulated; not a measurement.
{"formula": "NiHfBr6", "space_group": "P-31c", "property": "relaxed structure and formation energy", "method": {"name": "r²SCAN+U+rVV10 (U = 2.4 eV on Ni)", "program": "dft", "known_error": "On oxides and halides with a U in our tests, it missed measured formation enthalpies by 0.03 eV per atom and volumes by 2% on average. Its competing phases and elements may have used any of our builds. Put on one zero, their energies agreed within 0.13 meV per atom in nine of ten, but about one magnetic run in fifty ended in another state."}, "notes": ["A learned potential took the relaxation's first steps, and DFT finished it. No distortion of lower symmetry was looked for, except any that an order of spins or orbitals brings, so the crystal may be unstable against one.", "The values with spin–orbit coupling rest on a further run, with no atom moved and the spins started along c. All the others leave it out.", "The hull is built from a list of measured and predicted phases of these elements, in the same method. Most of those were relaxed by a learned potential and then loosely by DFT, which in a few left the potential's cell as it was.", "The energies of the metals with a U, and of O₂, F₂ and Cl₂, each have a shift that is fitted to measured formation enthalpies.", "Through its 6 Br, Ni shares edges with 3 Hf. Through its 6 Br, Hf shares edges with 3 Ni.", "The formation energy is relative to Ni's fitted energy, hcp Hf and solid Br₂.", "Our list of phases has no other structure of this formula, so none was compared.", "In our tests on five chlorides and bromides, the gap in r²SCAN with a U was up to 1.5 eV too narrow.", "With spin–orbit coupling a gap in r²SCAN+U+rVV10 is usually too narrow, so it needn't be nearer the real one than the gap without.", "r²SCAN+U+rVV10 can choose the wrong magnetic order, or give one to a crystal that really has none."], "values": {"formation_energy_eV_per_atom": -1.231, "energy_above_hull_meV_per_atom": 0, "band_gap_eV": 2.8, "gap_is_direct": false, "least_direct_gap_eV": 2.81, "density_g_per_cm3": 5.24, "volume_Å3_per_atom": 28.38, "magnetic_order": "antiferromagnetic", "kind_of_order_is_decided_in_this_method": true, "net_moment_μB_per_formula_unit": 0.0, "formation_energy_with_spin_orbit_eV_per_atom": -1.227, "band_gap_with_spin_orbit_eV": 2.67, "dimensions_of_bonding": 2, "is_polar": false, "nearest_neighbours_Å": {"Ni–Br": 2.57, "Hf–Br": 2.61}, "neighbours": {"Ni": "6 Br at 2.57 Å [NiBr₆ octahedron]", "Hf": "6 Br at 2.61 Å [HfBr₆ octahedron, angles 86 to 93°]", "Br": "1 Ni at 2.57 Å and 1 Hf at 2.61 Å (Ni–Br–Hf 93°)"}, "shortest_distances_of_other_pairs_Å": {"Ni–Hf": 3.75}, "lowest_mixture_of_other_formulas": [{"formula": "HfBr4", "space_group": "P2/c", "share_of_atoms": 0.625, "formation_energy_eV_per_atom": -1.57, "structure_is_by_analogy": true}, {"formula": "NiBr2", "space_group": "R-3m", "share_of_atoms": 0.375, "formation_energy_eV_per_atom": -0.666, "structure_is_from": "the Materials Project"}], "energy_above_that_mixture_meV_per_atom": 0}, "structure": {"cell": {"a": 6.492, "c": 12.44}, "sites": [["Ni", "2a", 0, 0, 0.25], ["Hf", "2c", "1/3", "2/3", 0.25], ["Br", "12i", 0.0135, 0.3284, 0.13]], "relaxed_in": "r²SCAN+U+rVV10 (U = 2.4 eV on Ni)", "before_relaxation": {"source": "a calculated one, made by putting other elements into a structure from the Materials Project or the Crystallography Open Database and relaxing it with the learned potential PET-OMat", "space_group": "P-31c", "cell": {"a": 6.629, "c": 14.181}, "sites": [["Ni", "2a", 0, 0, 0.25], ["Hf", "2c", "1/3", "2/3", 0.25], ["Br", "12i", 0.0247, 0.3281, 0.1443]]}}, "notes_on_the_results": {"notes": ["The strongest bonds, judged by their lengths, form layers, and the shortest contact between those is Br–Br at 3.85 Å.", "Occupations of the d shells' natural orbitals, out of 1 for each spin, with U = 2.4 eV on Ni: Ni, majority 1.00 × 5 and minority 1.00 × 3, 0.20 × 2.", "The band gap is indirect, from a point near k = (0.33, 0.33, 0.48) to a point near k = (0.2, 0.2, 0.17). The least direct gap lies at a point near k = (0.15, 0.15, 0.19). Here k is in the reciprocal axes of the conventional cell."]}, "run_times": {"relaxation_and_ground_state": ["The learned potential PET-OMat, first guess at the structure, which DFT may not use (16 atoms): 9 s on 4 vCPUs (Intel Xeon).", "r²SCAN+U+rVV10 single point, 5 runs (16 atoms): from 11 s (18 k-points, light settings) to 46 s (32 k-points, spin-polarised) on 4 vCPUs (Intel Xeon), summing to 2.1 min.", "r²SCAN+U+rVV10 single point, 10 runs (spin-polarised, light settings): from 8 s (16 atoms, 48 k-points) to 43 s (32 atoms, 24 k-points) on 16 vCPUs (Intel Xeon), summing to 4.3 min.", "r²SCAN+U+rVV10 relaxation, 4 runs (16 atoms, spin-polarised): from 17 s (32 k-points, 2 steps) to 27 s (32 k-points, 7 steps) on 16 vCPUs (Intel Xeon), summing to 86 s.", "r²SCAN+U+rVV10 single point with band energies, 4 runs (16 atoms, spin-polarised): from 15 s (18 k-points, bands at 10 k-points) to 53 s (108 k-points, bands at 47 k-points) on 16 vCPUs (Intel Xeon), summing to 2.6 min.", "r²SCAN+U+rVV10+SOC single point with band energies, 2 runs (16 atoms, 18 k-points): 25 s (bands at 10 k-points) and 29 s (with a search for the band edges over many further k-points) on 16 vCPUs (Intel Xeon).", "Together these used 2.6 vCPU-hours."]}}